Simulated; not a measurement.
{"formula": "NaAl(AsO4)F", "space_group": "C2/c", "property": "refractive index and optical absorption", "method": {"name": "r²SCAN by independent particles, moved to HSE06's gap, without excitons, local fields, phonons or spin–orbit coupling", "program": "dft", "known_error": "In our tests on 54 crystals with direct gaps over 1.2 eV, it missed the refractive index measured below the gap by 3% on average, while Abbe numbers were about a quarter too high, and absorption near the edge was often only half the measured."}, "notes": ["The onsets share the error of HSE06's gap. In our tests on 19 crystals other than halides to which it gave over 6 eV, HSE06 missed the measured gap, mostly an edge of absorption, by 0.65 eV on average, and was usually too narrow.", "The remaining notes are on the crystal's structure and ground state.", "The gap in r²SCAN is typically 20 to 30% too narrow, by our tests."], "structure": {"cell": {"a": 6.575, "b": 8.5, "c": 7.009, "beta": 115.5}, "sites": [["Na", "4e", 0, 0.3288, 0.25], ["Al", "4a", 0, 0, 0], ["As", "4e", 0, 0.6857, 0.25], ["O", "8f", 0.1025, 0.2028, 0.6115], ["O", "8f", 0.1994, 0.4361, 0.9157], ["F", "4e", 0, 0.066, 0.25]], "relaxed_in": "r²SCAN", "starting_structure": "a measured one from the Crystallography Open Database"}, "values": {"refractive_index_at_long_wavelengths": 1.63, "electronic_permittivity": 2.65, "refractive_index_at_589_nm": 1.64, "refractive_index_at_589_nm_by_polarisation": {"at 42° from a": 1.63, "at 16° from c": 1.65, "along b": 1.65}, "birefringence_at_long_wavelengths": 0.026, "birefringence_at_589_nm": 0.027, "abbe_number": 68, "onset_of_direct_absorption_at_1_per_μm_eV": 6.86, "onset_above_band_gap_eV": 0.85, "onset_of_direct_absorption_at_10_per_μm_eV": 7.2, "direct_absorption_at_589_nm_per_μm": 0, "efficiency_of_an_ideal_solar_cell_0.5_μm_thick_by_direct_absorption_percent": 0.0}, "measured": ["Measured: refractive index 1.673 (durangite, at 589 nm).", "Measured: refractive index 1.673 (durangite, natural mineral).", "Measured: size of the birefringence 0.05 (durangite, single crystal, at 589 nm, approximate).", "Measured: size of the birefringence 0.05 (durangite, single crystal, at 589 nm)."], "ground_state": {"method": "r²SCAN", "program": "dft", "energy_above_hull_meV_per_atom": 0, "magnetic_order": "none"}, "notes_on_the_results": {"notes": ["Every transition is moved up by 1.25 eV, which makes the least direct gap 6.01 eV, as in HSE06. That is also its band gap.", "The transition across r²SCAN's least direct gap, at Γ, is forbidden or nearly so: its Kane energy 2|p|²/m is under 0.01 eV. The first transition at that point whose mean Kane energy is 1 eV or more lies 0.89 eV higher.", "Direct absorption that is under 1 per μm, but can still matter in a thick piece, begins at the least direct gap of 6.01 eV.", "Some polarisation reaches 1 per μm at 6.50 eV, and at 6.95 eV all of them do, a spread of 0.45 eV. The first polarisation lies at 50° from c and the last at 19° from a, 85° apart.", "Up to 13 eV, the mean ε₂, smoothed, has peaks of 1.5 at 8.4 eV, 3.3 at 11.8 eV and 3.0 at 12.7 eV."]}, "run_times": {"this_property": ["HSE06 single point with band energies (16 atoms, 30 k-points, bands at 3 k-points): 16 s on 16 vCPUs (AMD EPYC).", "r²SCAN single point with independent-particle optics, 2 runs (16 atoms, 96 k-points): 14 s (1 k-point for the optics, 28 empty bands) and 1.9 min (42 empty bands) on 4 vCPUs (AMD EPYC).", "Together these used 13 vCPU-minutes."]}}